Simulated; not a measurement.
{"series": "On fluorinated α-Al₂O₃(0001), with 15.3 F per nm², one Al atom takes 3 of an anionic ligand in exchange for the surface's halide", "what_changes": "the ligand", "about": "These values are gathered from the members' own records, and the series may have further members that aren't given here. A pair of members is compared in the methods that have both. The methods disagree on it if two put it in opposite orders, each by more than any stated margin, and it's otherwise too close to tell if one is within that margin. Signs are counted likewise. A percentage is null where the mean size is within the margin. Agreement between methods doesn't show that they're right.", "quantities": [{"quantity": "the energy to take up the last ligand from its acid, in eV", "methods_and_checks": ["A model of a step in thermal atomic layer etching. Materials and reagents are varied systematically, so this pair needn't be a known or workable etch. Each value is the energy of its equation's right side less the left, so a large positive one is a very unfavourable step. What isn't in square brackets is a gas. Each gas is the one written molecule, though some would condense or form dimers, as those of Al and Ga do strongly. Plane-wave PAW DFT, with no zero-point terms. Learned potentials proposed the structures, r²SCAN+rVV10 converged them, and any other method is a single point on those. RPBE has no dispersion term, so can put a state that dispersion binds, as it does a large adsorbed molecule, far too high. This sort missed our check against the temperatures at which chlorosilanes and TiCl₄ begin to etch fluoride powders, which tests only an order. Over 17 cases, the energy of an atom's whole removal from one flat face in r²SCAN+rVV10 put 28 of 38 like pairs (74%) in the measured order, where the mark was 75% and chance gives 50%. Those cases rest on seven slabs, and no other ligand or sort of surface was tested. With two or more ligands on the atom, one search alone can miss a far lower form. "], "members": [{"member": "Br", "note": "[Al with 2 Br] + HBr → [Al with 3 Br] + HF. With 2 Br, 1 of the surface's own O has changed site. That state's energy includes this, on which the methods can differ much. With 2 Br, the Al atom has moved 2.7 Å from its site, and is already partly removed. With 3 Br, 1 of the surface's own O has changed site. That state's energy includes this, on which the methods can differ much. With 3 Br, the Al atom has moved 3.6 Å from its site, and is already partly removed. By a learned potential, the surface with 2 Br on its Al atom and 2 F fewer is metastable by about 0.3 eV. Its own record lists a doubt.", "r²SCAN+rVV10": 1.22, "HSE06-D3(BJ)": 0.94, "rev-vdW-DF2": 1.08, "RPBE": 0.86, "ωB97M-V": 1.17}, {"member": "CF₃COO", "note": "[Al with 2 CF₃COO] + CF₃COOH → [Al with 3 CF₃COO] + HF. With 3 CF₃COO, the Al atom has moved 1.7 Å from its site, and is already partly removed. By a learned potential, the surface with 2 CF₃COO on its Al atom and 2 F fewer is metastable by about 0.7 eV. Its own record lists a doubt.", "r²SCAN+rVV10": -0.44, "HSE06-D3(BJ)": -0.27, "rev-vdW-DF2": -0.45, "RPBE": 0.04, "ωB97M-V": -0.5}, {"member": "CH₃", "note": "[Al with 2 CH₃] + CH₄ → [Al with 3 CH₃] + HF. Its own record lists a doubt.", "r²SCAN+rVV10": 3.61, "HSE06-D3(BJ)": 3.33, "rev-vdW-DF2": 3.45, "ωB97M-V": 3.48}, {"member": "CH₃COO", "note": "[Al with 2 CH₃COO] + CH₃COOH → [Al with 3 CH₃COO] + HF. With 2 CH₃COO, the Al atom has moved 1.6 Å from its site, and is already partly removed. With 3 CH₃COO, the Al atom has moved 1.7 Å from its site, and is already partly removed. Its own record lists a doubt.", "r²SCAN+rVV10": -0.68, "HSE06-D3(BJ)": -0.67, "rev-vdW-DF2": -0.61, "RPBE": 0.09, "ωB97M-V": -0.75}, {"member": "Cl", "note": "[Al with 2 Cl] + HCl → [Al with 3 Cl] + HF. By a learned potential, the surface with 3 Cl on its Al atom and 3 F fewer is metastable by about 0.2 eV. Its own record lists a doubt.", "r²SCAN+rVV10": 1.44, "HSE06-D3(BJ)": 1.2, "rev-vdW-DF2": 1.35, "ωB97M-V": 1.33}, {"member": "C₂H₅", "note": "[Al with 2 C₂H₅] + C₂H₆ → [Al with 3 C₂H₅] + HF. With 3 C₂H₅, the Al atom has moved 3.6 Å from its site, and is already partly removed. Its own record lists a doubt.", "r²SCAN+rVV10": 3.32, "HSE06-D3(BJ)": 3.11, "rev-vdW-DF2": 2.75, "RPBE": 1.83, "ωB97M-V": 3.14}, {"member": "H", "note": "[Al with 2 H] + H₂ → [Al with 3 H] + HF. Its own record lists a doubt.", "r²SCAN+rVV10": 2.2, "HSE06-D3(BJ)": 1.92, "rev-vdW-DF2": 2.01, "RPBE": 1.71, "ωB97M-V": 2.11}, {"member": "HCOO", "note": "[Al with 2 HCOO] + HCOOH → [Al with 3 HCOO] + HF. With 3 HCOO, the Al atom has moved 1.7 Å from its site, and is already partly removed. Its own record lists a doubt.", "r²SCAN+rVV10": -0.26, "HSE06-D3(BJ)": -0.08, "rev-vdW-DF2": -0.29, "RPBE": 0.17, "ωB97M-V": -0.34}, {"member": "I", "note": "[Al with 2 I] + HI → [Al with 3 I] + HF. With 2 I, 1 of the surface's own O has changed site. That state's energy includes this, on which the methods can differ much. With 2 I, the Al atom has moved 2.8 Å from its site, and is already partly removed. With 3 I, 1 of the surface's own O has changed site. That state's energy includes this, on which the methods can differ much. With 3 I, the Al atom has moved 3.8 Å from its site, and is already partly removed. Its own record lists a doubt.", "r²SCAN+rVV10": 1.35, "HSE06-D3(BJ)": 0.98, "rev-vdW-DF2": 1.21, "RPBE": 1.09, "ωB97M-V": 1.28}, {"member": "Me₂amd", "note": "[Al with 2 Me₂amd] + H(Me₂amd) → [Al with 3 Me₂amd] + HF. With 2 Me₂amd, the Al atom has moved 3.0 Å from its site, and is already partly removed. With 3 Me₂amd, the Al atom has moved 5.2 Å from its site, and is already partly removed. Me₂amd is N,N'-dimethylacetamidinate. Its own record lists a doubt.", "r²SCAN+rVV10": 1.61, "HSE06-D3(BJ)": 1.57, "rev-vdW-DF2": 1.55, "ωB97M-V": 1.46}, {"member": "NH₂", "note": "[Al with 2 NH₂] + NH₃ → [Al with 3 NH₂] + HF. Its own record lists a doubt.", "r²SCAN+rVV10": 1.07, "HSE06-D3(BJ)": 0.88, "rev-vdW-DF2": 0.97, "RPBE": 1.19, "ωB97M-V": 0.97}, {"member": "NMe₂", "note": "[Al with 2 NMe₂] + HNMe₂ → [Al with 3 NMe₂] + HF. With 2 NMe₂, 1 of the surface's own O has changed site. That state's energy includes this, on which the methods can differ much. With 2 NMe₂, the Al atom has moved 2.7 Å from its site, and is already partly removed. With 3 NMe₂, the Al atom has moved 3.7 Å from its site, and is already partly removed. NMe₂ is dimethylamide. By a learned potential, the surface with 2 NMe₂ on its Al atom and 2 F fewer is metastable by about 0.4 eV. Its own record lists a doubt.", "r²SCAN+rVV10": 2.21, "HSE06-D3(BJ)": 1.94, "rev-vdW-DF2": 1.96, "RPBE": 2.21, "ωB97M-V": 2.09}, {"member": "OCH₃", "note": "[Al with 2 OCH₃] + CH₃OH → [Al with 3 OCH₃] + HF. Its own record lists a doubt.", "r²SCAN+rVV10": 0.49, "HSE06-D3(BJ)": 0.4, "rev-vdW-DF2": 0.47, "RPBE": 0.98, "ωB97M-V": 0.39}, {"member": "OH", "note": "[Al with 2 OH] + H₂O → [Al with 3 OH] + HF. Its own record lists a doubt.", "r²SCAN+rVV10": 0.34, "HSE06-D3(BJ)": 0.26, "rev-vdW-DF2": 0.31, "RPBE": 0.46, "ωB97M-V": 0.29}, {"member": "OiPr", "note": "[Al with 2 OiPr] + iPrOH → [Al with 3 OiPr] + HF. OiPr is isopropoxide. By a learned potential, the surface with 3 OiPr on its Al atom and 3 F fewer is metastable by about 1.1 eV. Its own record lists a doubt.", "r²SCAN+rVV10": 1.55, "HSE06-D3(BJ)": 1.5, "rev-vdW-DF2": 1.54, "RPBE": 2.56, "ωB97M-V": 1.41}, {"member": "SCH₃", "note": "[Al with 2 SCH₃] + CH₃SH → [Al with 3 SCH₃] + HF. With 3 SCH₃, the Al atom has moved 2.8 Å from its site, and is already partly removed. By a learned potential, the surface with 2 SCH₃ on its Al atom and 2 F fewer is metastable by about 0.2 eV. Its own record lists a doubt.", "r²SCAN+rVV10": 2.03, "HSE06-D3(BJ)": 1.87, "rev-vdW-DF2": 1.64, "RPBE": 0.79, "ωB97M-V": 2.05}, {"member": "acac", "note": "[Al with 2 acac] + Hacac → [Al with 3 acac] + HF. With 2 acac, the Al atom has moved 3.1 Å from its site, and is already partly removed. With 3 acac, the Al atom has moved 5.3 Å from its site, and is already partly removed. acac is acetylacetonate. By a learned potential, the surface with 3 acac on its Al atom and 3 F fewer is metastable by about 0.7 eV. Its own record lists a doubt.", "r²SCAN+rVV10": 0.57, "HSE06-D3(BJ)": 0.55, "rev-vdW-DF2": 0.6, "ωB97M-V": 0.43}, {"member": "acnac", "note": "[Al with 2 acnac] + Hacnac → [Al with 3 acnac] + HF. With 2 acnac, the Al atom has moved 3.0 Å from its site, and is already partly removed. With 3 acnac, the Al atom has moved 5.6 Å from its site, and is already partly removed. acnac is 4-iminopent-2-en-2-olate. By a learned potential, the surface with 3 acnac on its Al atom and 3 F fewer is metastable by about 0.7 eV. Its own record lists a doubt.", "r²SCAN+rVV10": 0.92, "HSE06-D3(BJ)": 0.84, "rev-vdW-DF2": 0.91, "RPBE": 1.39, "ωB97M-V": 0.83}, {"member": "dmae", "note": "[Al with 2 dmae] + Hdmae → [Al with 3 dmae] + HF. dmae is 2-dimethylaminoethoxide. By a learned potential, the surface with 3 dmae on its Al atom and 3 F fewer is metastable by about 0.5 eV. Its own record lists a doubt.", "r²SCAN+rVV10": 0.63, "rev-vdW-DF2": 0.65, "RPBE": 2.0, "ωB97M-V": 0.44}, {"member": "hfac", "note": "[Al with 2 hfac] + Hhfac → [Al with 3 hfac] + HF. With 2 hfac, the Al atom has moved 3.1 Å from its site, and is already partly removed. With 3 hfac, the Al atom has moved 5.8 Å from its site, and is already partly removed. hfac is hexafluoroacetylacetonate. Its own record lists a doubt.", "r²SCAN+rVV10": 0.17, "HSE06-D3(BJ)": 0.32, "rev-vdW-DF2": 0.25, "RPBE": 0.37, "ωB97M-V": 0.16}]}, {"quantity": "the energy for the atom to leave with its ligands, in eV", "methods_and_checks": ["A model of a step in thermal atomic layer etching. Materials and reagents are varied systematically, so this pair needn't be a known or workable etch. Each value is the energy of its equation's right side less the left, so a large positive one is a very unfavourable step. What isn't in square brackets is a gas. Each gas is the one written molecule, though some would condense or form dimers, as those of Al and Ga do strongly. Plane-wave PAW DFT, with no zero-point terms. Learned potentials proposed the structures, r²SCAN+rVV10 converged them, and any other method is a single point on those. RPBE has no dispersion term, so can put a state that dispersion binds, as it does a large adsorbed molecule, far too high. This sort missed our check against the temperatures at which chlorosilanes and TiCl₄ begin to etch fluoride powders, which tests only an order. Over 17 cases, the energy of an atom's whole removal from one flat face in r²SCAN+rVV10 put 28 of 38 like pairs (74%) in the measured order, where the mark was 75% and chance gives 50%. Those cases rest on seven slabs, and no other ligand or sort of surface was tested. With two or more ligands on the atom, one search alone can miss a far lower form. "], "members": [{"member": "Br", "note": "[Al with 3 Br] → [vacancy] + AlBr₃. With 3 Br, 1 of the surface's own O has changed site. That state's energy includes this, on which the methods can differ much. With 3 Br, the Al atom has moved 3.6 Å from its site, and is already partly removed. Its own record lists a doubt.", "r²SCAN+rVV10": 1.2, "HSE06-D3(BJ)": 1.33, "rev-vdW-DF2": 0.9, "RPBE": -0.23, "ωB97M-V": 1.24}, {"member": "CF₃COO", "note": "[Al with 3 CF₃COO] → [vacancy] + Al(CF₃COO)₃. With 3 CF₃COO, the Al atom has moved 1.7 Å from its site, and is already partly removed. Its own record lists a doubt.", "r²SCAN+rVV10": 3.45, "HSE06-D3(BJ)": 3.05, "rev-vdW-DF2": 2.7, "RPBE": -0.35, "ωB97M-V": 3.53}, {"member": "CH₃", "note": "[Al with 3 CH₃] → [vacancy] + Al(CH₃)₃. Its own record lists a doubt.", "r²SCAN+rVV10": 0.9, "HSE06-D3(BJ)": 1.0, "ωB97M-V": 0.88}, {"member": "CH₃COO", "note": "[Al with 3 CH₃COO] → [vacancy] + Al(CH₃COO)₃. With 3 CH₃COO, the Al atom has moved 1.7 Å from its site, and is already partly removed. Its own record lists a doubt.", "r²SCAN+rVV10": 3.79, "HSE06-D3(BJ)": 3.56, "rev-vdW-DF2": 3.17, "RPBE": 0.29, "ωB97M-V": 3.91}, {"member": "Cl", "note": "[Al with 3 Cl] → [vacancy] + AlCl₃. By a learned potential, the surface with 3 Cl on its Al atom and 3 F fewer is metastable by about 0.2 eV. Its own record lists a doubt.", "r²SCAN+rVV10": 1.6, "HSE06-D3(BJ)": 1.8, "rev-vdW-DF2": 1.0, "RPBE": -1.31, "ωB97M-V": 1.68}, {"member": "C₂H₅", "note": "[Al with 3 C₂H₅] → [vacancy] + Al(C₂H₅)₃. With 3 C₂H₅, the Al atom has moved 3.6 Å from its site, and is already partly removed. Its own record lists a doubt.", "r²SCAN+rVV10": 0.96, "HSE06-D3(BJ)": 0.99, "rev-vdW-DF2": 0.71, "RPBE": -0.76, "ωB97M-V": 1.02}, {"member": "H", "note": "[Al with 3 H] → [vacancy] + AlH₃. Its own record lists a doubt.", "r²SCAN+rVV10": 3.58, "HSE06-D3(BJ)": 3.64, "rev-vdW-DF2": 3.11, "RPBE": 2.15, "ωB97M-V": 3.38}, {"member": "HCOO", "note": "[Al with 3 HCOO] → [vacancy] + Al(HCOO)₃. With 3 HCOO, the Al atom has moved 1.7 Å from its site, and is already partly removed. Its own record lists a doubt.", "r²SCAN+rVV10": 3.6, "HSE06-D3(BJ)": 3.36, "rev-vdW-DF2": 3.01, "RPBE": 0.56, "ωB97M-V": 3.68}, {"member": "I", "note": "[Al with 3 I] → [vacancy] + AlI₃. With 3 I, 1 of the surface's own O has changed site. That state's energy includes this, on which the methods can differ much. With 3 I, the Al atom has moved 3.8 Å from its site, and is already partly removed. Its own record lists a doubt.", "r²SCAN+rVV10": 0.99, "HSE06-D3(BJ)": 1.26, "rev-vdW-DF2": 0.71}, {"member": "Me₂amd", "note": "[Al with 3 Me₂amd] → [vacancy] + Al(Me₂amd)₃. With 3 Me₂amd, the Al atom has moved 5.2 Å from its site, and is already partly removed. Its own record lists a doubt.", "r²SCAN+rVV10": 1.36, "HSE06-D3(BJ)": 1.35, "rev-vdW-DF2": 1.05}, {"member": "NH₂", "note": "[Al with 3 NH₂] → [vacancy] + Al(NH₂)₃. Its own record lists a doubt.", "r²SCAN+rVV10": 5.07, "HSE06-D3(BJ)": 5.16, "rev-vdW-DF2": 4.38, "RPBE": 2.26, "ωB97M-V": 5.04}, {"member": "NMe₂", "note": "[Al with 3 NMe₂] → [vacancy] + Al(NMe₂)₃. With 3 NMe₂, the Al atom has moved 3.7 Å from its site, and is already partly removed. Its own record lists a doubt.", "r²SCAN+rVV10": 1.12, "HSE06-D3(BJ)": 1.2, "rev-vdW-DF2": 0.82, "ωB97M-V": 1.24}, {"member": "OCH₃", "note": "[Al with 3 OCH₃] → [vacancy] + Al(OCH₃)₃. Its own record lists a doubt.", "r²SCAN+rVV10": 5.46, "HSE06-D3(BJ)": 5.37, "rev-vdW-DF2": 4.62, "RPBE": 1.93, "ωB97M-V": 5.49}, {"member": "OH", "note": "[Al with 3 OH] → [vacancy] + Al(OH)₃. Its own record lists a doubt.", "r²SCAN+rVV10": 5.35, "HSE06-D3(BJ)": 5.26, "rev-vdW-DF2": 4.55, "RPBE": 2.62, "ωB97M-V": 5.26}, {"member": "OiPr", "note": "[Al with 3 OiPr] → [vacancy] + Al(OiPr)₃. By a learned potential, the surface with 3 OiPr on its Al atom and 3 F fewer is metastable by about 1.1 eV. Its own record lists a doubt.", "r²SCAN+rVV10": 3.56, "HSE06-D3(BJ)": 3.47, "rev-vdW-DF2": 2.68, "RPBE": -1.11, "ωB97M-V": 3.7}, {"member": "SCH₃", "note": "[Al with 3 SCH₃] → [vacancy] + Al(SCH₃)₃. With 3 SCH₃, the Al atom has moved 2.8 Å from its site, and is already partly removed. Its own record lists a doubt.", "r²SCAN+rVV10": 1.4, "HSE06-D3(BJ)": 1.66, "rev-vdW-DF2": 1.12, "RPBE": -0.47, "ωB97M-V": 1.43}, {"member": "acac", "note": "[Al with 3 acac] → [vacancy] + Al(acac)₃. With 3 acac, the Al atom has moved 5.3 Å from its site, and is already partly removed. By a learned potential, the surface with 3 acac on its Al atom and 3 F fewer is metastable by about 0.7 eV. Its own record lists a doubt.", "r²SCAN+rVV10": 1.38, "HSE06-D3(BJ)": 1.51, "rev-vdW-DF2": 1.12, "ωB97M-V": 1.54}, {"member": "acnac", "note": "[Al with 3 acnac] → [vacancy] + Al(acnac)₃. With 3 acnac, the Al atom has moved 5.6 Å from its site, and is already partly removed. By a learned potential, the surface with 3 acnac on its Al atom and 3 F fewer is metastable by about 0.7 eV. Its own record lists a doubt.", "r²SCAN+rVV10": 1.85, "HSE06-D3(BJ)": 2.01, "rev-vdW-DF2": 1.58, "RPBE": -0.39, "ωB97M-V": 1.98}, {"member": "dmae", "note": "[Al with 3 dmae] → [vacancy] + Al(dmae)₃. By a learned potential, the surface with 3 dmae on its Al atom and 3 F fewer is metastable by about 0.5 eV. Its own record lists a doubt.", "r²SCAN+rVV10": 3.37, "HSE06-D3(BJ)": 3.48, "rev-vdW-DF2": 2.66, "RPBE": -0.93, "ωB97M-V": 3.61}, {"member": "hfac", "note": "[Al with 3 hfac] → [vacancy] + Al(hfac)₃. With 3 hfac, the Al atom has moved 5.8 Å from its site, and is already partly removed. Its own record lists a doubt.", "r²SCAN+rVV10": 1.23, "HSE06-D3(BJ)": 0.98, "rev-vdW-DF2": 0.82, "RPBE": -0.81, "ωB97M-V": 1.25}]}, {"quantity": "the energy of the whole removal from this site, in eV", "methods_and_checks": ["A model of a step in thermal atomic layer etching. Materials and reagents are varied systematically, so this pair needn't be a known or workable etch. Each value is the energy of its equation's right side less the left, so a large positive one is a very unfavourable step. What isn't in square brackets is a gas. Each gas is the one written molecule, though some would condense or form dimers, as those of Al and Ga do strongly. Plane-wave PAW DFT, with no zero-point terms. Learned potentials proposed the structures, r²SCAN+rVV10 converged them, and any other method is a single point on those. RPBE has no dispersion term, so can put a state that dispersion binds, as it does a large adsorbed molecule, far too high. This sort missed our check against the temperatures at which chlorosilanes and TiCl₄ begin to etch fluoride powders, which tests only an order. Over 17 cases, the energy of an atom's whole removal from one flat face in r²SCAN+rVV10 put 28 of 38 like pairs (74%) in the measured order, where the mark was 75% and chance gives 50%. Those cases rest on seven slabs, and no other ligand or sort of surface was tested. With two or more ligands on the atom, one search alone can miss a far lower form. "], "members": [{"member": "Br", "note": "[surface] + 3 HBr → [vacancy] + AlBr₃ + 3 HF. Its own record lists a doubt.", "r²SCAN+rVV10": 5.52, "HSE06-D3(BJ)": 4.99, "rev-vdW-DF2": 4.74, "RPBE": 3.04, "ωB97M-V": 5.32}, {"member": "CF₃COO", "note": "[surface] + 3 CF₃COOH → [vacancy] + Al(CF₃COO)₃ + 3 HF. Its own record lists a doubt.", "r²SCAN+rVV10": 4.78, "HSE06-D3(BJ)": 4.56, "rev-vdW-DF2": 4.13, "RPBE": 2.92, "ωB97M-V": 4.62}, {"member": "CH₃", "note": "[surface] + 3 CH₄ → [vacancy] + Al(CH₃)₃ + 3 HF. Its own record lists a doubt.", "r²SCAN+rVV10": 10.83, "HSE06-D3(BJ)": 10.18, "rev-vdW-DF2": 9.74, "RPBE": 8.05, "ωB97M-V": 10.45}, {"member": "CH₃COO", "note": "[surface] + 3 CH₃COOH → [vacancy] + Al(CH₃COO)₃ + 3 HF. Its own record lists a doubt.", "r²SCAN+rVV10": 4.42, "HSE06-D3(BJ)": 4.19, "rev-vdW-DF2": 3.78, "RPBE": 2.62, "ωB97M-V": 4.24}, {"member": "Cl", "note": "[surface] + 3 HCl → [vacancy] + AlCl₃ + 3 HF. Its own record lists a doubt.", "r²SCAN+rVV10": 5.53, "HSE06-D3(BJ)": 5.07, "rev-vdW-DF2": 4.73, "RPBE": 3.07, "ωB97M-V": 5.33}, {"member": "C₂H₅", "note": "[surface] + 3 C₂H₆ → [vacancy] + Al(C₂H₅)₃ + 3 HF. Its own record lists a doubt.", "r²SCAN+rVV10": 11.12, "HSE06-D3(BJ)": 10.47, "rev-vdW-DF2": 10.0, "RPBE": 8.44, "ωB97M-V": 10.75}, {"member": "H", "note": "[surface] + 3 H₂ → [vacancy] + AlH₃ + 3 HF. Its own record lists a doubt.", "r²SCAN+rVV10": 10.2, "HSE06-D3(BJ)": 9.42, "rev-vdW-DF2": 9.11, "RPBE": 7.25, "ωB97M-V": 9.72}, {"member": "HCOO", "note": "[surface] + 3 HCOOH → [vacancy] + Al(HCOO)₃ + 3 HF. Its own record lists a doubt.", "r²SCAN+rVV10": 4.65, "HSE06-D3(BJ)": 4.45, "rev-vdW-DF2": 4.02, "RPBE": 2.83, "ωB97M-V": 4.48}, {"member": "I", "note": "[surface] + 3 HI → [vacancy] + AlI₃ + 3 HF. Its own record lists a doubt.", "r²SCAN+rVV10": 5.81, "HSE06-D3(BJ)": 5.16, "rev-vdW-DF2": 5.02, "RPBE": 3.27, "ωB97M-V": 5.64}, {"member": "Me₂amd", "note": "[surface] + 3 H(Me₂amd) → [vacancy] + Al(Me₂amd)₃ + 3 HF. Its own record lists a doubt.", "r²SCAN+rVV10": 5.79, "HSE06-D3(BJ)": 5.33, "rev-vdW-DF2": 4.93, "RPBE": 4.0, "ωB97M-V": 5.61}, {"member": "NH₂", "note": "[surface] + 3 NH₃ → [vacancy] + Al(NH₂)₃ + 3 HF. Its own record lists a doubt.", "r²SCAN+rVV10": 7.91, "HSE06-D3(BJ)": 7.46, "rev-vdW-DF2": 6.96, "RPBE": 5.46, "ωB97M-V": 7.6}, {"member": "NMe₂", "note": "[surface] + 3 HNMe₂ → [vacancy] + Al(NMe₂)₃ + 3 HF. Its own record lists a doubt.", "r²SCAN+rVV10": 8.03, "HSE06-D3(BJ)": 7.58, "rev-vdW-DF2": 7.03, "RPBE": 5.84, "ωB97M-V": 7.75}, {"member": "OCH₃", "note": "[surface] + 3 CH₃OH → [vacancy] + Al(OCH₃)₃ + 3 HF. Its own record lists a doubt.", "r²SCAN+rVV10": 6.41, "HSE06-D3(BJ)": 6.07, "rev-vdW-DF2": 5.49, "RPBE": 4.11, "ωB97M-V": 6.17}, {"member": "OH", "note": "[surface] + 3 H₂O → [vacancy] + Al(OH)₃ + 3 HF. Its own record lists a doubt.", "r²SCAN+rVV10": 6.31, "HSE06-D3(BJ)": 5.98, "rev-vdW-DF2": 5.41, "RPBE": 3.92, "ωB97M-V": 6.07}, {"member": "OiPr", "note": "[surface] + 3 iPrOH → [vacancy] + Al(OiPr)₃ + 3 HF. Its own record lists a doubt.", "r²SCAN+rVV10": 6.35, "HSE06-D3(BJ)": 5.99, "rev-vdW-DF2": 5.43, "RPBE": 4.2, "ωB97M-V": 6.08}, {"member": "SCH₃", "note": "[surface] + 3 CH₃SH → [vacancy] + Al(SCH₃)₃ + 3 HF. Its own record lists a doubt.", "r²SCAN+rVV10": 7.12, "HSE06-D3(BJ)": 6.55, "rev-vdW-DF2": 6.21, "RPBE": 4.67, "ωB97M-V": 6.96}, {"member": "acac", "note": "[surface] + 3 Hacac → [vacancy] + Al(acac)₃ + 3 HF. Its own record lists a doubt.", "r²SCAN+rVV10": 3.64, "HSE06-D3(BJ)": 3.43, "rev-vdW-DF2": 3.11, "RPBE": 2.24, "ωB97M-V": 3.33}, {"member": "acnac", "note": "[surface] + 3 Hacnac → [vacancy] + Al(acnac)₃ + 3 HF. Its own record lists a doubt.", "r²SCAN+rVV10": 4.43, "HSE06-D3(BJ)": 4.15, "rev-vdW-DF2": 3.81, "RPBE": 3.01, "ωB97M-V": 4.17}, {"member": "dmae", "note": "[surface] + 3 Hdmae → [vacancy] + Al(dmae)₃ + 3 HF. Its own record lists a doubt.", "r²SCAN+rVV10": 4.62, "HSE06-D3(BJ)": 4.4, "rev-vdW-DF2": 3.92, "RPBE": 3.4, "ωB97M-V": 4.36}, {"member": "hfac", "note": "[surface] + 3 Hhfac → [vacancy] + Al(hfac)₃ + 3 HF. Its own record lists a doubt.", "r²SCAN+rVV10": 3.31, "HSE06-D3(BJ)": 3.14, "rev-vdW-DF2": 2.79, "RPBE": 1.99, "ωB97M-V": 3.08}], "agreement": {"margin": 0.03, "all methods but RPBE": {"on_each_member's_sign": {"agree": 20, "disagree": 0}, "on_each_pair's_order": {"agree": 185, "disagree": 1, "too_close_to_tell": 4}}, "all methods": {"on_each_member's_sign": {"agree": 20, "disagree": 0}, "on_each_pair's_order": {"agree": 176, "disagree": 11, "too_close_to_tell": 3}}, "HSE06-D3(BJ) against r²SCAN+rVV10": {"on_each_member's_sign": {"agree": 20, "disagree": 0}, "on_each_pair's_order": {"agree": 185, "disagree": 0, "too_close_to_tell": 5}, "mean_difference": -0.41, "mean_absolute_difference_as_percent_of_the_mean_size": 6.5, "mean_absolute_difference_in_changes_between_members_as_percent_of_their_mean_size": 8.4}, "rev-vdW-DF2 against r²SCAN+rVV10": {"on_each_member's_sign": {"agree": 20, "disagree": 0}, "on_each_pair's_order": {"agree": 185, "disagree": 0, "too_close_to_tell": 5}, "mean_difference": -0.821, "mean_absolute_difference_as_percent_of_the_mean_size": 13.0, "mean_absolute_difference_in_changes_between_members_as_percent_of_their_mean_size": 8.6}, "ωB97M-V against r²SCAN+rVV10": {"on_each_member's_sign": {"agree": 20, "disagree": 0}, "on_each_pair's_order": {"agree": 185, "disagree": 0, "too_close_to_tell": 5}, "mean_difference": -0.252, "mean_absolute_difference_as_percent_of_the_mean_size": 4.0, "mean_absolute_difference_in_changes_between_members_as_percent_of_their_mean_size": 3.7}, "RPBE against r²SCAN+rVV10": {"on_each_member's_sign": {"agree": 20, "disagree": 0}, "on_each_pair's_order": {"agree": 177, "disagree": 8, "too_close_to_tell": 5}, "mean_difference": -2.12, "mean_absolute_difference_as_percent_of_the_mean_size": 33.5, "mean_absolute_difference_in_changes_between_members_as_percent_of_their_mean_size": 23.6}}}]}